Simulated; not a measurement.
{"formula": "YF3", "space_group": "Pm-3m", "property": "Bader charges", "method": {"name": "r²SCAN, with Bader's analysis of the density", "program": "our DFT code", "known_error": "In our tests on over 100 crystals, our DFT code's and VASP's mean charges of an element differed by 0.01 e in the median, and by about 0.3 e at most, in perchlorates, where our DFT code's match a calculation with all the electrons."}, "notes": ["A Bader charge is not an oxidation state: in a salt it's usually smaller, and in an alloy it also counts how the atoms share the space.", "Our own script averages the atoms' charges, and gives any maximum of the density on a bond between two like atoms of a non-metal or metalloid to those atoms.", "The remaining notes are on the crystal's structure and ground state.", "A real form can lie above another if it is made at high pressure or temperature. DFT can also misrank two forms, as r²SCAN puts rutile above anatase, and hcp Co above bcc.", "The gap of a halide in r²SCAN is typically 25 to 35% too narrow, by our tests."], "structure": {"cell": {"a": 4.352}, "sites": [["Y", "1a", 0, 0, 0], ["F", "3d", 0.5, 0, 0]], "relaxed_in": "r²SCAN", "starting_structure": "a calculated one from the Alexandria database"}, "values": {"mean_charges_e": {"Y": 2.43, "F": -0.81}, "mean_basin_volumes_Å3": {"Y": 12.6, "F": 18.5}}, "ground_state": {"method": "r²SCAN", "program": "our DFT code", "energy_above_hull_meV_per_atom": 111, "magnetic_order": "none"}, "notes_on_the_results": {"notes": ["The basins leave out 17% of the cell, where the density is under 0.001 electrons per bohr³.", "The remaining notes are on the crystal's structure and ground state.", "The crystal lies 111 meV per atom above another structure of this formula, a measured one (COD 4124705) in space group Pnma."]}, "run_times": {"this_property": ["Our DFT code, r²SCAN single point with Bader charges (4 atoms, 500 k-points): 2 s on 4 vCPUs (AMD EPYC)."]}}